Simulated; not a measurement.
{"formula": "Na2CaHgF6", "space_group": "R3", "property": "orbital make-up of the electronic states", "method": {"name": "r²SCAN, with Löwdin's projections of the states", "program": "our DFT code", "known_error": "In our tests on 61 crystals, our DFT code and VASP agreed within 0.05 eV on a centre and 1 point on a share nine times in ten, but another choice of orbitals often changes a share by 10 to 60% of itself, and typically moves a centre by 0.1 eV, or by 0.3 for an early metal's d and 0.7 for a metal's p."}, "notes": ["Our DFT code projects the states on free atoms' orbitals, made orthogonal by Löwdin's method, and our own script averages over energy, so counts and shares are approximate.", "A shell's centre is the mean energy of the middle 80% of its filled states, over all its element's atoms, and its marks are the means around their 10% and 90% points. Its count includes its share of the bonds, so a formally empty shell has one too.", "What a shell has below the lowest energy that is counted, as in the 2s bands of N, O and F, is left out, so its count can be short.", "Energies are from the valence-band top, and states are counted down to −12 eV, or −17 for Hg 5d. A shell may have gaps between its marks, so its centre is a mean and needn't be a level. Weight in a distant band can pull a mark far out, and the centre too.", "The shares of the highest filled and the lowest empty state are means over any states that are degenerate with them. Those within 0.3 eV can differ, since a flatter band nearby can outweigh that state.", "The empty d shell of Ca is projected on for the shares, and not for the counts.", "The d shell of Ca is wide enough to take in part of the neighbours' states, so its weight in the filled states can be too high.", "These states are calculated without spin–orbit coupling, which would split Hg 5d.", "The remaining notes are on the crystal's structure and ground state.", "The gap of a halide in r²SCAN is typically 25 to 35% too narrow, by our tests.", "With spin–orbit coupling a gap in r²SCAN is usually too narrow, so it needn't be nearer the real one than the gap without."], "caution": "Some of these results are doubtful; see the notes after them.", "structure": {"cell": {"a": 5.801, "c": 15.085}, "sites": [["Na", "3a", 0, 0, 0], ["Na", "3a", 0, 0, 0.4969], ["Ca", "3a", 0, 0, 0.7095], ["Hg", "3a", 0, 0, 0.2124], ["F", "9b", 0.0376, 0.672, 0.7715], ["F", "9b", 0.0422, 0.3771, 0.2732]], "relaxed_in": "r²SCAN", "starting_structure": "a calculated one from the Alexandria database"}, "values": {"filled_shells": {"Hg 5d": {"electrons_per_atom": 9.9, "centre_eV": -3.37, "lower_mark_eV": -4.3, "upper_mark_eV": -0.5}, "F 2p": {"electrons_per_atom": 5.8, "centre_eV": -1.67, "lower_mark_eV": -3.3, "upper_mark_eV": -0.7}}, "shares_within_0.3_eV_of_the_valence_band_top_percent": {"F 2p": 67, "Hg 5d": 30, "Ca 3d": 1, "the rest": 1}, "shares_within_0.3_eV_of_the_conduction_band_bottom_percent": {"F 2p": 17, "the rest": 83}, "shares_of_the_highest_filled_state_percent": {"F 2p": 69, "Hg 5d": 29, "the rest": 1}, "shares_of_the_lowest_empty_state_percent": {"F 2p": 14, "the rest": 86}}, "ground_state": {"method": "r²SCAN", "program": "our DFT code", "energy_above_hull_meV_per_atom": 38, "magnetic_order": "none"}, "notes_on_the_results": {"notes": ["The rest of the states lies in shells that aren't named, such as most elements' outer s, or in no orbital, as between the atoms. At the conduction-band bottom it is so large that the named shells are a poor description. Most metals' empty p shells aren't projected on, so their neighbours' counts and shares take in part of that weight."]}, "run_times": {"this_property": ["Our DFT code, r²SCAN single point with density of states, 2 runs (10 atoms, 6×6×6 k-mesh, 12×12×12 k-mesh for the density of states): 18 to 24 s each on 16 vCPUs (Intel Xeon).", "Of these, the runs added for the analysis of the shells (methods run: r²SCAN) used 6.4 vCPU-minutes.", "Of these, the runs added for the analysis of the band edges (methods run: r²SCAN) used 4.8 vCPU-minutes.", "A calculation may also rest on runs that weren't added for it."]}}